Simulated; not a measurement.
{"formula": "MgAg4Al", "space_group": "Amm2", "property": "Bader charges", "method": {"name": "r²SCAN, with Bader's analysis of the density", "program": "our DFT code", "known_error": "In our tests on over 100 crystals, our DFT code's and VASP's mean charges of an element differed by 0.01 e in the median, and by about 0.3 e at most, in perchlorates, where our DFT code's match a calculation with all the electrons."}, "notes": ["Sites are numbered by element in the order of the structure's list, and are given only where an element's atoms differ by 0.05 e or more.", "A Bader charge is not an oxidation state: in a salt it's usually smaller, and in an alloy it also counts how the atoms share the space.", "Our own script averages the atoms' charges, and gives any maximum of the density on a bond between two like atoms of a non-metal or metalloid to those atoms.", "Electrons between the atoms, as in an electride, count as an atom's unless the density has a maximum there."], "caution": "The crystal's structure or ground state is in some doubt; see the notes after the results.", "values": {"mean_charges_e": {"Mg": 1.58, "Ag": -0.6, "Al": 0.81}, "charges_of_unlike_sites_e": {"Ag1": -0.67, "Ag2": -0.45, "Ag3": -0.47, "Ag4": -0.79}, "mean_basin_volumes_Å3": {"Mg": 6.0, "Ag": 20.7, "Al": 13.4}}, "structure": {"cell": {"a": 4.168, "b": 3.919, "c": 12.501}, "sites": [["Mg", "2a", 0, 0, 0], ["Ag", "2a", 0, 0, 0.3314], ["Ag", "2a", 0, 0, 0.6643], ["Ag", "2b", 0.5, 0, 0.1649], ["Ag", "2b", 0.5, 0, 0.4887], ["Al", "2b", 0.5, 0, 0.822]], "relaxed_in": "r²SCAN", "starting_structure": "a calculated one from the Alexandria database"}, "ground_state": {"method": "r²SCAN", "program": "our DFT code", "energy_above_hull_meV_per_atom": 23, "magnetic_order": "none"}, "notes_on_the_results": {"notes": ["The remaining notes are on the crystal's structure and ground state.", "The crystal's relaxation moved far from the starting structure."]}, "run_times": {"this_property": ["Our DFT code, r²SCAN single point with Bader charges (6 atoms, 900 k-points): 31 s on 4 vCPUs (AMD EPYC)."]}}